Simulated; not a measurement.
{"property": "charge levels of a point defect", "host": "wurtzite GaN", "formula": "GaN", "space_group": "P6_3mc", "defect": "Mn on a site of Ga", "symbol": "Mn_Ga", "method": "The defects' values and the gaps are calculated by DFT, and not measured. The main ones are the hybrid HSE06's, with r²SCAN's beside them where those were obtained. The program is the DFT code, a plane-wave PAW code, at 420 eV, with one mean-value k-point in each supercell. In every functional the cell is held at r²SCAN's lattice, and the host's sites and the distances between them are r²SCAN's. At each charge r²SCAN relaxed many starts in the small cell (sites, bonds made or broken, spins and random moves), and the best of those in the main cell. HSE06 then relaxed the best few at the charges that might be stable, with further starts where a carrier might settle on one atom. Charged cells have Kumagai and Oba's correction (Phys. Rev. B 89, 195205), by our own code, with the static permittivity. Band edges are the perfect crystal's in the same functional, a hybrid's from a coarse mesh plus r²SCAN's change to a fine one, and they aren't shifted to the measured gap. As a check of the size, r²SCAN's lowest structures were relaxed again in the large cell. There is no spin–orbit coupling, dispersion term or vibrational energy. Each run's spin is collinear and fixed. Open shells with no net spin were tried only on dangling bonds in a covalent crystal, or where some moments had turned over by themselves. Holes on separate anions were mostly tried only with parallel spins, so their net spin is undecided.", "known_error": "Against 60 measured levels of pairs, most of them in Si and none a deep one in an oxide, this method's HSE06 missed by 0.09 eV on average and by at most 0.42, so close levels or spins may be in the wrong order, and 14 of the 60 came out metastable or at or beyond a band's edge. Against 18 measured binding energies HSE06 missed by 0.21 eV on average and by at most 0.74, nearly always binding too strongly. Other functionals' values weren't checked against measurements. Levels in wide-gap oxides and nitrides are probably less sure, since they move with the share of exact exchange. The large cell moved about 95% of r²SCAN's levels and bindings by 0.09 eV or less, though it tends to move a layered host's further. Searching 61 defects again, with three times the random moves, found a lower state in HSE06 for 5 of them, by 0.2 to 0.5 eV, and at 7 of 183 stable charges.", "definitions": "Each charge has the lowest sites, shape and spin that were found for it, so a level may join states on unlike sites. Levels are thermodynamic. Stable charges, structures and unlabelled values are HSE06's. A level at or just beyond an edge is of a localised state, and may lie inside the real gap, above all where HSE06's is too narrow. Another functional's values are for the same charges, from its own valence band, and may lie outside its own gap. They're left out where no such state was obtained in it, or its lowest isn't counted. A state isn't counted if a carrier has over 30% of its weight spread on the far half of the atoms, so shallow, hydrogen-like levels are missing, and such a donor or acceptor shows as charged across the gap. Nor is one in which the host breaks down at an extreme charge, by joining its anions with more holes than the parts bring or by further atoms leaving their sites, though most that have a milder charge's shape do count, as do most pairs with v_O at +2. Such states weren't searched in full. A state's energy is its cell's less the perfect cell's, with its electrons exchanged at the valence band's top and no reservoir for its atoms. Its nearest atoms are in Å from its middle. An atom's moment is the spin in its share of the cell, which can be a neighbour's dangling bond's. A small v is a vacancy.", "notes_with_values_in_HSE06_unless_they_name_another_method": [], "band_gap_eV": {"HSE06": 3.2, "r2SCAN": 2.35}, "stable_charges_in_HSE06": [2, 1, 0, -1], "charge_transition_levels": [{"transition": "(+2/+1)", "above_valence_band_eV": {"HSE06": 0.44, "r2SCAN": 0.38, "r2SCAN_in_the_large_cell": 0.4}, "below_conduction_band_in_HSE06_eV": 2.76}, {"transition": "(+1/0)", "above_valence_band_eV": {"HSE06": 0.86, "r2SCAN": 0.81, "r2SCAN_in_the_large_cell": 0.8}, "below_conduction_band_in_HSE06_eV": 2.34}, {"transition": "(0/-1)", "above_valence_band_eV": {"HSE06": 1.6, "r2SCAN": 1.42, "r2SCAN_in_the_large_cell": 1.41}, "below_conduction_band_in_HSE06_eV": 1.6}], "states": [{"method": "HSE06", "charge": 2, "stable_for_fermi_levels_eV": [0.0, 0.44], "net_spin_μB": 2, "structure": "One Mn lies on a 4-fold site of Ga, with 4 N at 1.80 to 1.81 Å. Its largest moments, in μB, are 2.19 on Mn.", "energy_eV": {"HSE06": -114.23}, "of_which_Kumagai_Oba_correction_eV": 0.674, "nearest_atoms": ["Mn 0.00 0.00 0.00", "N 0.00 1.71 -0.59", "N 1.48 -0.85 -0.59", "N -1.48 -0.85 -0.59", "N 0.00 0.00 1.81"]}, {"method": "HSE06", "charge": 1, "stable_for_fermi_levels_eV": [0.44, 0.86], "net_spin_μB": 3, "structure": "One Mn lies on a 4-fold site of Ga, with 4 N at 1.87 to 1.91 Å. Its largest moments, in μB, are 3.06 on Mn.", "energy_eV": {"HSE06": -113.79}, "of_which_Kumagai_Oba_correction_eV": 0.181, "nearest_atoms": ["Mn 0.00 0.00 0.00", "N -1.54 -0.89 -0.58", "N -0.01 0.00 1.87", "N 1.54 -0.97 -0.58", "N -0.07 1.82 -0.58"]}, {"method": "HSE06", "charge": 0, "stable_for_fermi_levels_eV": [0.86, 1.6], "net_spin_μB": 4, "structure": "One Mn lies on a 4-fold site of Ga, with 4 N at 1.91 to 2.01 Å. Its largest moments, in μB, are 3.77 on Mn.", "energy_eV": {"HSE06": -112.931}, "of_which_Kumagai_Oba_correction_eV": 0, "nearest_atoms": ["Mn 0.00 0.00 0.00", "N 0.00 0.01 1.91", "N -0.01 1.89 -0.62", "N 1.63 -0.96 -0.62", "N -1.65 -0.96 -0.64"]}, {"method": "HSE06", "charge": -1, "stable_for_fermi_levels_eV": [1.6, 3.2], "net_spin_μB": 5, "structure": "One Mn lies on a 4-fold site of Ga, with 4 N at 2.07 to 2.08 Å. Its largest moments, in μB, are 4.53 on Mn.", "energy_eV": {"HSE06": -111.331}, "of_which_Kumagai_Oba_correction_eV": 0.147, "nearest_atoms": ["Mn 0.00 0.00 0.00", "N -1.70 -0.98 -0.68", "N 0.00 1.96 -0.68", "N 1.70 -0.98 -0.68", "N 0.00 0.00 2.08"]}], "search": {"charges_tried": [-2, -1, 0, 1, 2, 3, 4], "r2SCAN_relaxations_in_the_small_cell": 359, "r2SCAN_relaxations_in_the_main_cell": 20, "HSE06_relaxations": 12}, "host_crystal": {"lattice": "relaxed in r²SCAN", "primitive_cell_Å": ["3.1830 0.0000 0.0000", "-1.5915 2.7566 0.0000", "0.0000 0.0000 5.1833"], "atoms_Å": ["Ga 0.0000 1.8377 0.0001", "Ga 1.5915 0.9189 2.5917", "N 0.0000 1.8377 1.9530", "N 1.5915 0.9189 4.5447"], "static_permittivity_in_r2SCAN_xx_yy_zz": [9.6, 9.6, 10.6], "supercells": {"small": {"atoms": 72, "nearest_image_Å": 9.9}, "main": {"atoms": 156, "nearest_image_Å": 12.6, "matrix": [[3, -1, 1], [-2, -3, 2], [1, -2, -2]], "k_point": [0.23, 0.27, 0.25]}, "large": {"atoms": 312, "nearest_image_Å": 16.4}}}, "run_times": ["search of many r²SCAN relaxations, four at a time, in the small cell, 7 runs (72 atoms): 515 to 2,180 s each on 16 vCPUs (AMD EPYC).", "r²SCAN relaxation, in the main cell, 21 runs: 49 to 492 s each on 8 vCPUs (AMD EPYC).", "HSE06 band edges, in the primitive cell (4 atoms): 11 s on 32 vCPUs (AMD EPYC).", "r²SCAN band edges, in the primitive cell, 2 runs (4 atoms): 6 to 9 s each on 32 vCPUs (AMD EPYC).", "HSE06 relaxation, in the main cell, 13 runs: 6 to 42 s each on one H100.", "r²SCAN relaxation, in the large cell: 58 s on 32 vCPUs (AMD EPYC).", "r²SCAN relaxation, in the large cell, 4 runs: 8 to 14 s each on one H100."]}